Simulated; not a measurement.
{"formula": "Y2AuSn2", "space_group": "C2/m", "property": "relaxed structure and formation energy", "method": {"name": "r²SCAN", "program": "our DFT code", "known_error": "On alloys and other crystals with few anions or none in our tests, it missed measured formation enthalpies by 0.05 eV per atom and volumes by 1.5% on average. Its competing phases and elements may have used any of our builds. Put on one zero, their energies agreed within 0.13 meV per atom in nine of ten, but about one magnetic run in fifty ended in another state."}, "notes": ["The values with spin–orbit coupling rest on a further run, with no atom moved and the spins started along c. All the others leave it out. In our tests on six compounds, our DFT code and VASP differed by 0.01 eV per atom on average in the coupling's effect on the formation energy.", "The hull is built from a list of measured and predicted phases of these elements, in the same method. Most of those were relaxed by a learned potential and then loosely by DFT, which in a few left the potential's cell as it was.", "In our tests the cohesive energies of 22 transition metals missed by 0.4 eV per atom on average, and a compound carries its elements' errors in proportion.", "The states at the Fermi level are averaged over about 0.1 eV.", "A label such as Y1 counts that element's sites, in the structure's order.", "The formation energy is relative to hcp Y (ferromagnetic in r²SCAN, unlike the real metal; the moments lower that metal by about 40 meV per Y atom), fcc Au and grey Sn.", "Our list of phases has no other structure of this formula, so none was compared.", "r²SCAN puts grey tin, the reference for Sn, about 0.1 eV per atom too far below white tin, the metal (against the real difference in Mehl et al., arXiv:2010.07168). So a metal's formation energy can be about 0.1 eV too high for each Sn atom, as our fit to measured intermetallics also finds, with a wide scatter. That changes its energy above the hull only where elemental Sn is a competing phase."], "caution": "Some of these results are doubtful; see the notes after them.", "structure": {"cell": {"a": 11.235, "b": 4.498, "c": 10.992, "beta": 115.98}, "sites": [["Y", "4i", -0.0025, 0, 0.3234], ["Y", "4i", 0.1812, 0, 0.1116], ["Au", "4i", 0.294, 0, 0.6721], ["Sn", "4i", 0.352, 0, 0.4393], ["Sn", "4i", 0.4556, 0, 0.1092]], "relaxed_in": "r²SCAN", "before_relaxation": {"source": "a guess, made by putting other elements into a known structure and scaling its cell", "space_group": "C2/m", "cell": {"a": 11.347, "b": 4.611, "c": 10.933, "beta": 117.92}, "sites": [["Y", "4i", 0.0026, 0, 0.3204], ["Y", "4i", 0.1868, 0, 0.1009], ["Au", "4i", 0.2765, 0, 0.6508], ["Sn", "4i", 0.3698, 0, 0.4361], ["Sn", "4i", 0.4739, 0, 0.107]]}}, "values": {"formation_energy_eV_per_atom": -0.821, "energy_above_hull_meV_per_atom": 98, "cohesive_energy_eV_per_atom": 4.46, "band_gap_eV": 0.0, "states_at_fermi_level_per_eV_per_atom": 0.63, "unenhanced_sommerfeld_coefficient_mJ_per_K2_per_mol_of_atoms": 1.47, "density_g_per_cm3": 8.14, "volume_Å3_per_atom": 24.97, "magnetic_order": "ferromagnetic", "kind_of_order_is_decided_in_this_method": false, "net_moment_μB_per_formula_unit": 0.28, "formation_energy_with_spin_orbit_eV_per_atom": -0.833, "band_gap_with_spin_orbit_eV": 0.0, "states_at_fermi_level_with_spin_orbit_per_eV_per_atom": 0.64, "dimensions_of_bonding": 3, "is_polar": false, "nearest_neighbours_Å": {"Au–Sn": 2.74, "Y–Sn": 3.09}, "neighbours": {"Y1": "7 Sn at 3.14 to 3.61 Å, 3 Au (2 at 3.23 and 1 at 3.30 Å) and 1 Y at 3.73 Å", "Y2": "6 Sn at 3.09 to 3.38 Å, 2 Au at 3.19 Å and 2 Y at 3.72 and 3.73 Å", "Au": "4 Sn (2 at 2.74, 1 at 2.79 and 1 at 2.90 Å) and 5 Y (2 at 3.19, 2 at 3.23 and 1 at 3.30 Å)", "Sn1": "3 Au (2 at 2.74 and 1 at 2.90 Å), 1 Sn at 2.99 Å and 6 Y at 3.26 to 3.61 Å", "Sn2": "1 Au at 2.79 Å, 1 Sn at 2.98 Å and 7 Y at 3.09 to 3.38 Å"}, "lowest_mixture_of_other_formulas": [{"formula": "YAuSn", "space_group": "F-43m", "share_of_atoms": 0.6, "formation_energy_eV_per_atom": -0.963, "structure_is_by_analogy": true}, {"formula": "YSn", "space_group": "Cmcm", "share_of_atoms": 0.4, "formation_energy_eV_per_atom": -0.853, "structure_is_by_analogy": true}], "energy_above_that_mixture_meV_per_atom": 98}, "notes_on_the_results": {"notes": ["DFT reaches this structure both by itself and after a learned potential has taken the relaxation's first steps. No distortion of lower symmetry was looked for, except any that an order of spins or orbitals brings, so the crystal may be unstable against one.", "The YAuSn in the mixture lies 51 meV per atom below a measured form, which is in space group P6_3mc (COD 1510305).", "The magnetic order is undecided, since the lowest states are too close to rank with confidence. DFT often gives a metal weak moments that the real one lacks, so this one's may not be real."]}, "run_times": {"relaxation_and_ground_state": ["The learned potential PET-MAD, first guess at the structure, which DFT may not use (10 atoms): 11 s on 4 vCPUs (AMD EPYC).", "Our DFT code, r²SCAN single point, 3 runs (10 atoms): from 10 s (128 k-points, light settings) to 19 s (40 k-points, spin-polarised) on 4 vCPUs (AMD EPYC), summing to 47 s.", "Our DFT code, r²SCAN single point, 10 runs: from 9 s (10 atoms, 128 k-points, spin-polarised, light settings) to 58 s (20 atoms, 81 k-points, spin-polarised, light settings) on 16 vCPUs (AMD EPYC), summing to 3.5 min.", "Our DFT code, r²SCAN relaxation, 4 runs (10 atoms): from 16 s (64 k-points, spin-polarised, 5 steps) to 24 s (450 k-points, 4 steps) on 16 vCPUs (AMD EPYC), summing to 80 s.", "Our DFT code, r²SCAN single point with band energies (10 atoms, 450 k-points, bands at 278 k-points, spin-polarised): 47 s on 16 vCPUs (AMD EPYC).", "Our DFT code, r²SCAN single point with density of states (10 atoms, 100 k-points, 800-point k-mesh for the density of states, spin-polarised): 28 s on 16 vCPUs (AMD EPYC).", "Our DFT code, r²SCAN+SOC single point with density of states (10 atoms, 100 k-points, 800-point k-mesh for the density of states): 78 s on 16 vCPUs (AMD EPYC).", "Together these used 2.0 vCPU-hours."]}}